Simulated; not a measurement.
{"property": "core-level binding energies and their shifts (XPS)", "surface": "bare Si(100), with buckled dimers (p(2×2))", "species": "AlMe2(OiPr) (isopropoxodimethylaluminium), after a reaction on the surface. It is split into C4H10AlO (bonded to the surface's Si) and CH3 (bonded to the surface's Si). Within the adsorbate 1 Al–C bond opened.", "structure_from": "r²SCAN+rVV10 in our DFT code relaxed it, after a search with a learned potential. That search was for the whole adsorbate and met this product on the way, so other products may lie lower, and the barrier to it wasn't calculated. In that functional it lies at -3.57 eV from the clean slab and the free adsorbate.", "series": ["Core levels of the products of the adsorption of compounds of Al on bare Si(100), with buckled dimers (p(2×2)), changing the ligands", "Core levels of the products of the adsorption of AlMe2(OiPr) on the bare (100) faces of group IV, changing the crystal", "Core levels of the products of the adsorption of AlMe2(OiPr) on Si(100), changing how the surface is ended"], "slab": "The slab was cut from the bulk crystal, with 7 atomic layers and an H-capped back. The lowest 2 layers and their H are held. Here its cell has 56 Si, 29 H, Al, 5 C and O in all, on 1.18 nm², which makes 0.85 of the added species per nm². The p(2×2) buckling stands in for the real face's closely related c(4×2).", "definition": "A binding energy is the energy that takes one electron out of that atom's core shell, with the other electrons relaxed and the nuclei held, as in the main line of an X-ray photoelectron spectrum (XPS). It counts from the clean face's vacuum level, with the substrate's own lines held where they are on the clean face, as spectra are aligned in practice. A measured spectrum counts from the sample's Fermi level, and so lies several eV lower, so it's the distances between the lines here, the substrate's included, that compare with one. A shift is this line less the other, so that a positive one is a higher binding energy. Its initial-state part is the change in the depth of the shell's Kohn–Sham level without a hole, and its final-state part is the rest, which is negative where the hole is better screened. Satellites, multiplets and vibrations are left out.", "method": "Plane-wave PAW DFT in VASP 6.6.1, in r²SCAN, HSE06 and PBEsol, all on that one structure, with a cutoff of 450 eV, real-space projectors, Gaussian smearing of 0.05 eV, a shifted 2×2 mesh, and the Coulomb kernel cut off across the vacuum. The PAW files are Si_GW, H, Al_GW, C and O. Each energy is the difference of two self-consistent total energies, with and without the hole (ΔSCF). The hole is spherical and has no spin, and the rest of the core is frozen. The runs have no spin. The electron leaves the slab. Our own classical correction turns the thin slab, with a hole in every cell, into a thick solid with one hole. It treats the hole as a charge in a layered dielectric (after Komsa and Pasquarello, Phys. Rev. Lett. 110, 095505, 2013), whose permittivity is the slab's own answer to a field in r²SCAN. With a hole the bands' fillings are held, with few or no empty bands, so VASP's warnings of too few bands and of their order are expected. The energy is minimised until a step gains under 3 meV, or for at most 16 steps (twice, if those still gain over 30), in PBEsol from the ground state's orbitals, and then in each other functional from the last one's. That aims at the state which grows out of the ground state, though where the hole pulls an empty level down, electrons can drift into it. HSE06 took one point of that mesh, plus r²SCAN's change from there to the whole mesh. Charges are Bader's, from critic2, and count the hole's own. They're only a rough guide to a shift, since a hole makes its atom's basin swell, and the border between two atoms of one element moves easily. So a species' gain of Bader electrons overstates what the hole draws from the slab, most of all where its atom is bonded to the surface. A bond here is a distance within about 0.4 Å of the sum of two covalent radii. For H that is 0.3 Å, so a line's fragment may be named without an H that bridges to the surface.", "scale": "The calculation gives only differences, so each functional is made to match one measured line of each element, which no shift depends on: Al 2p3/2 at 72.7 eV from the Fermi level in aluminium (as given by Preobrajenski et al., 2021), with HSE06 made to match r²SCAN on AlCl3 gas instead; O 1s at 539.9 eV in H2O gas (as given by Ozaki et al., 2016); C 1s at 290.84 eV in CH4 gas (as given by Wang and Chong, 2025); Si 2p3/2 at 107.1 eV in SiH4 gas (our estimate from the 107.3 eV that Ozaki et al., 2016 give for Si 2p, which we take for the doublet's centre). ", "known_errors": "Our lab check was on bare and ended faces of Si, Ge, diamond and SiC, small organic molecules on Si and Ge, and bare III–V faces. r²SCAN missed 31 measured shifts between two lines of one element in one sample by 0.12 eV on average, or 25% of their mean size (HSE06 by 0.12 eV and PBEsol by 0.14 eV), and by 0.6 at most, and had the right sign in 24 of the 25 of 0.2 eV or more. It missed 6 distances between lines of unlike elements by 0.17 eV on average, or 0.06% (HSE06 by 0.16 eV and PBEsol by 0.24 eV), and by 0.3 at most. In a change of those from one species or surface to another it missed by 0.23 eV, or 25% of the changes' mean size. That met our own marks. It had no case like this one, with such a species on this sort of substrate, so these values' errors may be larger. The scale of Al is set in a metallic crystal, and carries over to other materials less well. On such scales r²SCAN's binding energies of gases were off from measurements by -0.1 to +0.1 eV for Sn, -1.2 to -0.3 eV for Ti, -1.1 to -0.3 eV for Cr, +0.3 to +0.4 eV for Fe and +0.2 to +0.9 eV for Co (at most 0.3%), and no other element was tested. A distance between such a line and another element's has that error too, and shifts between like compounds should be surer. On the molecules by which we chose the PAW files, r²SCAN's shifts differed on average from those of all-electron PySCF, whose whole core relaxes, by 0.15 eV for Al (6%; 6 molecules; 0.09 eV in the final-state part alone), 0.03 eV for O (2%; 8 molecules; 0.05 eV in the final-state part alone), 0.05 eV for C (1%; 10 molecules; 0.03 eV in the final-state part alone) and 0.18 eV for Si (7%; 6 molecules; 0.11 eV in the final-state part alone). In tests on a few insulators and semiconductors, a line moved by 0.03 eV on average and 0.16 at most with the holes twice as far apart, at the same coverage (21 holes, in PBEsol); by 0.03 eV on average and 0.10 at most with a thicker slab (9 holes, in PBEsol); by 0.01 eV on average and 0.08 at most with a finer k-mesh (15 holes, in PBEsol); by 0.03 eV on average and 0.13 at most with a cutoff of 600 eV and exact projectors (9 holes, in r²SCAN). No shift of a surface species from a free molecule was checked against measurements, and such a one also has the error of the face's vacuum level. The lines are for this coverage, and include the field of the species in the other cells. In three PBEsol tests outside metals, a quarter of the coverage moved a line by 0.14 to 0.37 eV, or 14 to 27% of the species' change to the vacuum level. A line also depends on its structure: bonds 0.02 Å shorter moved one molecule's Hf 4f by 0.22 eV.", "substrate": {"about": "Its own lines are of a hole on one atom near the clean slab's middle, which is only 4 Å under its outermost atoms, moved by their initial-state shifts to the mean of that element's atoms there.", "binding_energy_eV": {"Si 2p3/2": {"r²SCAN": 104.24, "HSE06": 104.29, "PBEsol": 104.34}}, "standard_deviation_of_those_atoms'_levels_in_r²SCAN_eV": {"Si": 0.17}, "electronic_permittivity_in_the_slab's_middle_in_r²SCAN": 12.5, "change_of_the_vacuum_level_from_the_clean_face's_in_r²SCAN_eV": -1.23}, "lines": [{"line": "Al 2p3/2", "atom": "Al1", "which_is": "Al in C4H10AlO, bonded to O and C, and to Si of the surface", "atoms_like_it_with_itself": 1, "bond_lengths_ang": {"O": [1.84], "C": [1.94], "surface Si": [2.39]}, "height_over_the_clean_face's_outermost_heavy_atom_ang": 1.0, "binding_energy_eV": {"r²SCAN": 79.26, "HSE06": 79.3, "PBEsol": 79.06}, "shifts": [{"from": "free AlMe2(OiPr)'s Al bonded to O and 2 C", "eV": {"r²SCAN": -0.18, "HSE06": -0.13, "PBEsol": -0.31}, "initial-state_part_in_r²SCAN_eV": 2.5, "final-state_part_in_r²SCAN_eV": -2.68}], "in_r²SCAN": {"bader_charge_without_and_with_the_hole_e": [2.12, 1.26], "species'_gain_of_bader_electrons_with_the_hole": 1.48, "correction_for_the_hole's_images_already_included_eV": 2.5}}, {"line": "O 1s", "atom": "O2", "which_is": "O in C4H10AlO, bonded to C and Al, and to Si of the surface", "atoms_like_it_with_itself": 1, "bond_lengths_ang": {"C": [1.48], "Al": [1.84], "surface Si": [1.81]}, "height_over_the_clean_face's_outermost_heavy_atom_ang": 1.1, "binding_energy_eV": {"r²SCAN": 538.19, "HSE06": 538.14, "PBEsol": 538.15}, "shifts": [{"from": "free AlMe2(OiPr)'s O bonded to C and Al", "eV": {"r²SCAN": 1.39, "HSE06": 1.39, "PBEsol": 1.23}, "initial-state_part_in_r²SCAN_eV": 3.56, "final-state_part_in_r²SCAN_eV": -2.17}], "in_r²SCAN": {"bader_charge_without_and_with_the_hole_e": [-1.49, -0.9], "species'_gain_of_bader_electrons_with_the_hole": 0.28, "correction_for_the_hole's_images_already_included_eV": 2.66}}, {"line": "C 1s", "atom": "C3", "which_is": "C in CH3, bonded to 3 H, and to Si of the surface", "atoms_like_it_with_itself": 1, "bond_lengths_ang": {"H": [1.09, 1.09, 1.09], "surface Si": [1.89]}, "height_over_the_clean_face's_outermost_heavy_atom_ang": 1.5, "binding_energy_eV": {"r²SCAN": 289.04, "HSE06": 289.03, "PBEsol": 289.02}, "shifts": [{"from": "free AlMe2(OiPr)'s C bonded to 3 H and Al", "eV": {"r²SCAN": -0.54, "HSE06": -0.59, "PBEsol": -0.66}, "initial-state_part_in_r²SCAN_eV": 1.48, "final-state_part_in_r²SCAN_eV": -2.02}], "in_r²SCAN": {"bader_charge_without_and_with_the_hole_e": [-0.71, -1.4], "species'_gain_of_bader_electrons_with_the_hole": 0.25, "correction_for_the_hole's_images_already_included_eV": 2.66}}, {"line": "C 1s", "atom": "C4", "which_is": "C in C4H10AlO, bonded to 3 H and Al", "atoms_like_it_with_itself": 1, "bond_lengths_ang": {"H": [1.09, 1.09, 1.1], "Al": [1.94]}, "height_over_the_clean_face's_outermost_heavy_atom_ang": 2.0, "binding_energy_eV": {"r²SCAN": 289.02, "HSE06": 289.06, "PBEsol": 289.0}, "shifts": [{"from": "free AlMe2(OiPr)'s C bonded to 3 H and Al", "eV": {"r²SCAN": -0.55, "HSE06": -0.56, "PBEsol": -0.67}, "initial-state_part_in_r²SCAN_eV": 1.42, "final-state_part_in_r²SCAN_eV": -1.97}], "in_r²SCAN": {"bader_charge_without_and_with_the_hole_e": [-0.81, -1.44], "species'_gain_of_bader_electrons_with_the_hole": 0.32, "correction_for_the_hole's_images_already_included_eV": 2.76}}, {"line": "C 1s", "atom": "C5", "which_is": "C in C4H10AlO, bonded to H, O and 2 C", "atoms_like_it_with_itself": 1, "bond_lengths_ang": {"H": [1.1], "O": [1.48], "C": [1.51, 1.51]}, "height_over_the_clean_face's_outermost_heavy_atom_ang": 2.3, "doubt": "Its energy was slow to settle, probably as electrons drifted into a level that the hole pulls down. So every functional's value may include some or all of that transfer, and a measured line may be split, or lie higher. ", "binding_energy_eV": {"r²SCAN": 292.24, "HSE06": 292.31, "PBEsol": 292.13}, "shifts": [{"from": "free AlMe2(OiPr)'s C bonded to H, O and 2 C", "eV": {"r²SCAN": 0.35, "HSE06": 0.38, "PBEsol": 0.19}, "initial-state_part_in_r²SCAN_eV": 2.14, "final-state_part_in_r²SCAN_eV": -1.79}], "in_r²SCAN": {"bader_charge_without_and_with_the_hole_e": [0.38, -0.64], "species'_gain_of_bader_electrons_with_the_hole": 0.28, "correction_for_the_hole's_images_already_included_eV": 2.85}}, {"line": "C 1s", "atom": "C6", "which_is": "C in C4H10AlO, bonded to 3 H and C", "atoms_like_it_with_itself": 2, "bond_lengths_ang": {"H": [1.09, 1.09, 1.09], "C": [1.51]}, "height_over_the_clean_face's_outermost_heavy_atom_ang": 2.4, "binding_energy_eV": {"r²SCAN": 290.43, "HSE06": 290.41, "PBEsol": 290.32}, "shifts": [{"from": "free AlMe2(OiPr)'s C bonded to 3 H and C", "eV": {"r²SCAN": 0.13, "HSE06": 0.11, "PBEsol": 0.0}, "initial-state_part_in_r²SCAN_eV": 1.68, "final-state_part_in_r²SCAN_eV": -1.55}], "in_r²SCAN": {"bader_charge_without_and_with_the_hole_e": [0.07, -1.13], "species'_gain_of_bader_electrons_with_the_hole": 0.18, "range_of_the_like_atoms'_initial-state_shifts_from_this_one_eV": [0.0, 0.33], "correction_for_the_hole's_images_already_included_eV": 2.92}}, {"line": "Si 2p3/2", "atom": "Si7", "which_is": "surface Si bonded to 3 Si, and to C of the species", "atoms_like_it_with_itself": 1, "bond_lengths_ang": {"Si": [2.36, 2.37, 2.41], "species C": [1.89]}, "height_over_the_clean_face's_outermost_heavy_atom_ang": -0.3, "binding_energy_eV": {"r²SCAN": 104.46, "HSE06": 104.51, "PBEsol": 104.52}, "shifts": [{"from": "the substrate's own line", "eV": {"r²SCAN": 0.21, "HSE06": 0.21, "PBEsol": 0.18}, "initial-state_part_in_r²SCAN_eV": 0.01, "final-state_part_in_r²SCAN_eV": 0.2}], "in_r²SCAN": {"bader_charge_without_and_with_the_hole_e": [0.81, -0.62], "correction_for_the_hole's_images_already_included_eV": 2.42}}, {"line": "Si 2p3/2", "atom": "Si8", "which_is": "surface Si bonded to 3 Si, and to Al of the species", "atoms_like_it_with_itself": 1, "bond_lengths_ang": {"Si": [2.37, 2.41, 2.43], "species Al": [2.39]}, "height_over_the_clean_face's_outermost_heavy_atom_ang": -0.2, "binding_energy_eV": {"r²SCAN": 104.29, "HSE06": 104.37, "PBEsol": 104.39}, "shifts": [{"from": "the substrate's own line", "eV": {"r²SCAN": 0.05, "HSE06": 0.08, "PBEsol": 0.05}, "initial-state_part_in_r²SCAN_eV": 0.03, "final-state_part_in_r²SCAN_eV": 0.02}], "in_r²SCAN": {"bader_charge_without_and_with_the_hole_e": [-0.63, -1.55], "correction_for_the_hole's_images_already_included_eV": 2.43}}, {"line": "Si 2p3/2", "atom": "Si9", "which_is": "surface Si bonded to 3 Si, and to O of the species", "atoms_like_it_with_itself": 1, "bond_lengths_ang": {"Si": [2.37, 2.38, 2.41], "species O": [1.81]}, "height_over_the_clean_face's_outermost_heavy_atom_ang": -0.4, "binding_energy_eV": {"r²SCAN": 105.23, "HSE06": 105.29, "PBEsol": 105.23}, "shifts": [{"from": "the substrate's own line", "eV": {"r²SCAN": 0.98, "HSE06": 1.0, "PBEsol": 0.89}, "initial-state_part_in_r²SCAN_eV": 0.83, "final-state_part_in_r²SCAN_eV": 0.15}], "in_r²SCAN": {"bader_charge_without_and_with_the_hole_e": [0.34, -0.44], "correction_for_the_hole's_images_already_included_eV": 2.41}}], "agreement_of_the_functionals": {"shifts_whose_sign_they_agree_on": 7, "shifts_whose_sign_they_disagree_on": 0, "other_shifts_within_0.1_eV_of_zero_in_one_or_more": 2, "their_mean_span": "0.12 eV, or 24% of the shifts' mean size"}, "clean_face's_top_atoms'_binding_energies_in_r²SCAN_eV": ["Si bonded to 3 Si, 0.0 Å deep: 103.74", "Si bonded to 4 Si, 1.5 Å deep: 104.27", "Si bonded to 3 Si, 0.7 Å deep: 104.46"], "structure": {"about": "In Å, with z along the outward normal. The atoms with lines are numbered, and the rest of the species and the slab's nearest atoms follow.", "cell_ang": [[10.872, 0.0, 0.0], [0.0, 10.872, 0.0], [0.0, 0.0, 24.0]], "atoms": ["Al1 0.00 0.00 0.00", "O2 0.76 1.67 0.09", "C3 6.65 2.11 0.44", "C4 1.01 -1.38 0.92", "C5 1.38 2.36 1.25", "C6 2.79 1.86 1.41", "Si7 7.15 1.61 -1.30", "Si8 -2.03 -0.11 -1.26", "Si9 0.57 2.58 -1.46", "H 0.89 -1.28 2.01", "H 2.07 -1.36 0.70", "H 0.61 -2.36 0.65", "H 5.88 2.89 0.39", "H 7.50 2.51 0.99", "H 6.23 1.26 0.99", "C 0.48 2.15 2.45", "H 3.29 2.43 2.20", "H 3.35 1.99 0.49", "H 2.81 0.80 1.69", "H 1.38 3.42 0.97", "H -0.52 2.52 2.25", "H 0.43 1.09 2.73", "H 0.89 2.69 3.31", "Si 8.19 3.35 -2.50", "Si -2.83 -1.96 -2.49", "Si -0.25 0.73 -2.69", "Si 5.40 0.54 -2.49", "Si 2.55 3.46 -2.44", "Si -1.07 4.28 -1.01", "Si 4.43 9.74 -1.10", "Si 1.93 6.73 -1.76", "Si 2.75 8.79 -2.50", "Si 1.26 4.70 -3.98", "Si -1.54 2.08 -4.09", "Si 3.50 5.16 -1.04", "Si 6.70 -0.69 -4.01", "Si -0.13 5.91 -2.46"]}, "run_times": ["the ground state of a slab in VASP, in PBEsol and then r²SCAN, with its answer to a field (92 atoms): 484 s on 16 vCPUs (AMD EPYC).", "the ground state of a slab in VASP, in PBEsol and then r²SCAN and then HSE06 (92 atoms): 358 s on 16 vCPUs (Intel Xeon).", "a core hole of a slab in VASP, in PBEsol and then r²SCAN, 9 runs (92 atoms): 210 to 405 s each on 16 vCPUs (AMD EPYC, Intel Xeon).", "a core hole of a slab in VASP, in PBEsol and then r²SCAN and then HSE06, 9 runs (92 atoms): 278 to 599 s each on 16 vCPUs (AMD EPYC, Intel Xeon)."]}